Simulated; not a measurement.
{"formula": "LaBiS3", "space_group": "P2_1/m", "property": "band gap", "method": {"name": "HSE06, without phonons or spin–orbit coupling, but for the values that name the coupling", "program": "dft", "known_error": "In our tests on 56 compounds of Tl, Pb or Bi, HSE06 without spin–orbit coupling missed the measured gap by 0.5 eV on average, and was usually too wide."}, "notes": ["The change that spin–orbit coupling makes to the gap is from HSE06 made self-consistent with it.", "In our tests on 16 gaps under 4 eV, HSE06 with the coupling was 0.2 eV narrower than measured on average, and it can be 1 eV narrower in an ionic crystal.", "Coordinates of k are in the reciprocal axes of the conventional cell."], "values": {"band_gap_eV": 1.95, "gap_type": "direct", "valence_top_at": "zone-boundary point k = (0.5, 0, 0)", "conduction_bottom_at": "zone-boundary point k = (0.5, 0, 0)", "least_direct_gap_eV": 1.95, "band_gap_with_spin_orbit_eV": 1.32, "least_direct_gap_with_spin_orbit_eV": 1.32}, "structure": {"cell": {"a": 7.97, "b": 4.048, "c": 8.064, "beta": 93.27}, "sites": [["La", "2e", 0.1256, 0.25, 0.2798], ["Bi", "2e", 0.6529, 0.25, 0.1694], ["S", "2e", 0.1205, 0.25, 0.8942], ["S", "2e", 0.6108, 0.25, 0.8223], ["S", "2e", 0.8198, 0.25, 0.4729]], "relaxed_in": "r²SCAN+rVV10", "starting_structure": "a calculated one from the Alexandria database"}, "ground_state": {"method": "r²SCAN+rVV10", "program": "dft", "energy_above_hull_meV_per_atom": 45, "band_gap_eV": 1.6, "band_gap_with_spin_orbit_eV": 1.01, "magnetic_order": "none"}, "notes_on_the_results": {"notes": ["The remaining notes are on the crystal's structure and ground state.", "The crystal lies 45 meV per atom above another structure of this formula, one built by analogy with a form of LaTmS₃, in space group P2_1/m too but with its atoms arranged differently."]}, "run_times": {"this_property": ["HSE06 single point with band energies, 2 runs (10 atoms): 12 s (18 k-points, bands at 2 k-points) and 21 s (36 k-points, bands at 3 k-points) on 16 vCPUs (AMD EPYC).", "HSE06+SOC single point with band energies (10 atoms, 18 k-points, bands at 2 k-points): 95 s on 16 vCPUs (AMD EPYC).", "Together these used 34 vCPU-minutes."]}}